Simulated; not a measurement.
{"series": "Ni(CH2CHCH2)(Cp)* → Ni(CH2CHCH2)* + (Cp)* (Cp is cyclopentadienyl, C5H5) on NiAl(110)", "what_changes": "the layer that covers the face", "about": "These values are gathered from the members' own records, and the series may have further members that aren't given here. A pair of members is compared in the methods that have both. The methods disagree on it if two put it in opposite orders, each by more than any stated margin, and it's otherwise too close to tell if one is within that margin. Signs are counted likewise. A percentage is null where the mean size is within the margin. Agreement between methods doesn't show that they're right.", "quantities": [{"quantity": "the top above the free molecule, in eV", "methods_and_checks": ["Plane-wave PAW DFT. rev-vdW-DF2 made the structures and vibrations, from starts that learned potentials proposed, and r²SCAN+rVV10, optB88-vdW and RPBE are single points on those structures. optB88-vdW is close kin to rev-vdW-DF2, so their agreement shows little. RPBE has no dispersion, so it binds large fragments too weakly, to the slab and to each other. A star marks what is adsorbed. Energies are electronic, with no zero-point energy unless they say so. PET-MAD ran with D3 dispersion. A covered cell keeps its whole layer, and no barrier to getting through that is counted. Against 15 barriers of small molecules on Ru, Rh, Ir and NiAl, derived from measurements (three are those of functionals that match molecular beams, one of them RPBE), the mean absolute error was 0.41 eV (46% of the mean size) in rev-vdW-DF2, 0.50 (55%) in r²SCAN+rVV10, 0.35 (39%) in optB88-vdW and 0.16 (18%) in RPBE. On average rev-vdW-DF2 put the 7 from the gas 0.56 eV (77%) too low, the 5 splittings on the surface 0.29 eV (31%) too low and the 3 recombinations 0.28 eV (22%) too high. In rev-vdW-DF2, 29 differences between them of over 0.2 eV (0.87 on average) were 58% off, and 86% had the right sign. So rev-vdW-DF2 missed our pass mark (0.2 eV and 25%, with differences under 50% off and 85% right in sign). RPBE met it. Trends between faces are barely tested. No measured case had a halogen, a precursor or a large ligand, or was on Mo or a silicide. That check is of clean faces. Among spectators only two values were checked, water's binding among O on Ru and CO's barrier to burning among O on Rh (with 0.44 of a layer, against the measured 0.5), and the mean absolute error was 0.18 eV (20% of the mean size) in rev-vdW-DF2, 0.33 (37%) in r²SCAN+rVV10, 0.18 (21%) in optB88-vdW and 0.27 (30%) in RPBE. These are too few for a pass."], "members": [{"member": "none", "note": "The saddle's mode hardly changes the reacting Ni–C distance, so it's mainly another motion, such as a turn, a slide or an approach to the slab.", "rev-vdW-DF2": 0.66, "r²SCAN+rVV10": 0.66, "optB88-vdW": 0.6, "RPBE": 1.95}, {"member": "CH3CH(CH2)CH3*, 2 in the cell, or 2.1 a nm² (CH3CH(CH2)CH3 is isobutyl, C4H9)", "note": "The reactants are still whole on both sides of this saddle, so it only changes how they're bound. ", "rev-vdW-DF2": 0.14, "r²SCAN+rVV10": 0.09, "optB88-vdW": -0.06, "RPBE": 2.0}, {"member": "(Cp)*, 5 in the cell, or 3.0 a nm² (Cp is cyclopentadienyl, C5H5)", "note": "The reactants are still whole on both sides of this saddle, so it only changes how they're bound. Its own record lists doubts.", "rev-vdW-DF2": 1.61, "r²SCAN+rVV10": 1.48, "optB88-vdW": 1.47, "RPBE": 3.53}, {"member": "Al*, 12 in the cell, or 12.8 a nm²", "note": "On the lowest proposed path DFT couldn't converge this step's saddle, so the barrier is only an estimate, which may be too high or too low. Its own record lists doubts.", "r²SCAN+rVV10": -0.88, "optB88-vdW": -1.21, "RPBE": 0.07}, {"member": "Ni*, 21 in the cell, or 22.4 a nm²", "note": "Its own record lists doubts. ", "rev-vdW-DF2": -3.2, "r²SCAN+rVV10": -3.31, "optB88-vdW": -3.43, "RPBE": -1.95}]}]}